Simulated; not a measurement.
{"formula": "V4Mo5", "space_group": "C2/m", "property": "plasma frequency and Fermi velocity", "method": {"name": "r²SCAN", "program": "The DFT code and BoltzTraP2 26.3.1", "known_error": "In our tests on 28 metals, its plasma frequencies missed the measured ones by 13% in the median and were mostly too high, most of all in the magnets Fe and FeSn, at 1.7 and 2.6 times the measured."}, "notes": ["The sums over the Fermi surface are at 300 K, without spin–orbit coupling. The plasma frequency is Drude's, unscreened. All electrons are taken to have one mean free path λ, which isn't calculated. Correlations that make electrons heavier are left out."], "caution": "Some of these results are doubtful; see the notes after them.", "structure": {"cell": {"a": 9.31, "b": 4.312, "c": 8.012, "beta": 125.81}, "sites": [["V", "4i", 0.3315, 0, 0.3356], ["V", "4i", 0.4416, 0, 0.7764], ["Mo", "2a", 0, 0, 0], ["Mo", "4i", 0.1106, 0, 0.4449], ["Mo", "4i", 0.2215, 0, 0.8893]], "relaxed_in": "r²SCAN", "starting_structure": "a calculated one from the Open Quantum Materials Database"}, "values": {"plasma_frequency_eV": 5.84, "rms_fermi_velocity_1e5_m_per_s": 5.85, "resistivity_times_mean_free_path_1e-16_ohm_m2": 9.05, "lowest_plasma_frequency_eV": 5.59, "highest_plasma_frequency_eV": 6.22, "resistivity_times_mean_free_path_along_best_axis_1e-16_ohm_m2": 8.16, "resistivity_times_mean_free_path_along_worst_axis_1e-16_ohm_m2": 9.58}, "ground_state": {"method": "r²SCAN", "program": "dft", "energy_above_hull_meV_per_atom": 0, "magnetic_order": "none"}, "notes_on_the_results": {"notes": ["The plasma frequency is 6.22 eV at 3° from the normal to the ab plane, 5.70 along b and 5.59 at 3° from a, with a root mean square of 5.84. On their own k-mesh, these sums have 0.55 states per eV and atom at the Fermi level.", "The resistivity times λ is 8.16 × 10⁻¹⁶ Ω m² normal to the ab plane, 9.56 along b and 9.58 along a, with a harmonic mean of 9.05.", "A check of the slopes at some points suggests that the interpolation makes the plasma frequency about 4% too low."]}, "run_times": {"this_property": ["r²SCAN single point with band energies, 17 runs (9 atoms, 324 k-points): from 9 s (bands at 320 k-points) to 28 s (bands at 1,089 k-points) on 16 vCPUs (AMD EPYC), summing to 5.0 min.", "BoltzTraP2, band interpolation and Boltzmann transport, 4 runs (9 atoms): from 6 s (8 bands, 164 irreducible k-points) to 58 s (9 bands, 3,117 irreducible k-points) on 4 vCPUs (AMD EPYC), summing to 85 s.", "BoltzTraP2, band interpolation and Boltzmann transport (9 atoms, 9 bands, 9,275 irreducible k-points): 4.2 min on 32 vCPUs (AMD EPYC).", "Together these used 3.7 vCPU-hours."]}}